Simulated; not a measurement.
{"formula": "Na2Cm2Ti3O10", "space_group": "I4/mmm", "property": "refractive index and optical absorption", "method": {"name": "r²SCAN by independent particles, moved to HSE06's gap, without excitons, local fields, phonons or spin–orbit coupling", "program": "dft", "known_error": "We have no test on magnets, and in our tests on 54 other crystals with direct gaps over 1.2 eV, it missed the refractive index measured below the gap by 3% on average."}, "notes": ["In a magnet one shift for all transitions is crude, and those within an ion's own shell, which colour many such crystals, are missing. If p, d or f levels of Cm form a band edge, spin–orbit coupling mixes them, which can brighten a weak or forbidden transition, though not one that parity forbids, and can shrink the spread between polarisations. r²SCAN misplaces the f levels of Cm, so the transitions from or to them are unreliable.", "Spin–orbit coupling, which is left out, narrows the band gap by an estimated 0.22 eV, and may move the onsets by as much.", "The onsets share the error of HSE06's gap. We have no test on such magnets, and in our tests on four magnetic dioxides of actinides HSE06 missed the measured gap by 0.3 eV on average.", "The remaining notes are on the crystal's structure and ground state.", "Nearly all the compounds of Cm from which the hull is built are copies of like elements' compounds, so a missing competing phase is likelier than usual.", "The gap in r²SCAN is typically 20 to 30% too narrow, by our tests.", "With spin–orbit coupling a gap in r²SCAN is usually too narrow, so it needn't be nearer the real one than the gap without.", "r²SCAN can choose the wrong magnetic order, or give one to a crystal that really has none."], "caution": "The crystal's structure or ground state is in some doubt; see the notes after the results.", "values": {"refractive_index_at_long_wavelengths": 2.14, "electronic_permittivity": 4.59, "refractive_index_at_589_nm": 2.2, "refractive_index_at_589_nm_by_polarisation": {"across c": 2.19, "along c": 2.22}, "birefringence_at_long_wavelengths": 0.03, "birefringence_at_589_nm": 0.026, "abbe_number": 26, "onset_of_direct_absorption_at_1_per_μm_eV": 4.07, "onset_above_band_gap_eV": 0.55, "onset_of_direct_absorption_at_10_per_μm_eV": 4.79, "direct_absorption_at_589_nm_per_μm": 0, "efficiency_of_an_ideal_solar_cell_0.5_μm_thick_by_direct_absorption_percent": 0.2}, "structure": {"cell": {"a": 3.814, "c": 28.447}, "sites": [["Na", "4e", 0, 0, 0.2881], ["Cm", "4e", 0, 0, 0.4246], ["Ti", "2a", 0, 0, 0], ["Ti", "4e", 0, 0, 0.147], ["O", "4c", 0, 0.5, 0], ["O", "4e", 0, 0, 0.0676], ["O", "4e", 0, 0, 0.2082], ["O", "8g", 0, 0.5, 0.132]], "relaxed_in": "r²SCAN", "starting_structure": "a guess, made by putting other elements into another crystal's structure, with its cell estimated from like compounds, by learned potentials and a fit to DFT's volumes"}, "ground_state": {"method": "r²SCAN", "program": "dft", "energy_above_hull_meV_per_atom": 37, "magnetic_order": "antiferromagnetic"}, "notes_on_the_results": {"notes": ["Every transition is moved up by 1.16 eV, which makes the least direct gap 3.53 eV, as in HSE06. That is also its band gap.", "The transition across r²SCAN's least direct gap is forbidden or nearly so: its Kane energy 2|p|²/m is under 0.01 eV. The first transition at that point whose mean Kane energy is 1 eV or more lies 0.58 eV higher.", "Direct absorption that is under 1 per μm, but can still matter in a thick piece, begins at the least direct gap of 3.53 eV.", "Some polarisation reaches 1 per μm at 3.97 eV, and at 4.83 eV all of them do, a spread of 0.85 eV. By axis, it is first reached at 3.97 eV across c and 4.83 eV along c.", "Up to 11 eV, the mean ε₂, smoothed by 0.1 eV, has peaks of 5.9 at 7.4 eV, 6.4 at 8.1 eV and 5.7 at 9.6 eV.", "The remaining notes are on the crystal's structure and ground state.", "The ground state's band edges weren't searched for again with spin–orbit coupling, so its gap with that may be too wide."]}, "run_times": {"this_property": ["HSE06 single point with band energies (34 atoms, 20 k-points, bands at 4 k-points, spin-polarised): 13 min on 16 vCPUs (Intel Xeon).", "r²SCAN single point with independent-particle optics, 2 runs (34 atoms, 100 k-points, spin-polarised): 57 s (1 k-point for the optics, 125 empty bands) and 60 min (171 empty bands, k·p interpolation between the k-points) on 16 vCPUs (Intel Xeon).", "Together these used 20 vCPU-hours."]}}